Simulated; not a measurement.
{"formula": "AgCuSbO4", "space_group": "Imma", "property": "band gap and magnetic moments under pressure", "method": {"name": "r²SCAN, from cells of slightly less and more volume with the shape and atoms relaxed, at 0 K", "program": "dft", "known_error": "In our tests of r²SCAN on nine mostly stiff crystals without moments, the gap's dE/d ln V was on average 1.0 eV from the measured one and its dE/dP 7 meV per GPa, though a soft crystal's error per GPa can be many times that, and those tests say nothing of a magnet's slopes."}, "notes": ["The slopes leave out spin–orbit coupling, which can change them.", "The remaining notes are on the crystal's structure and ground state.", "r²SCAN binds monovalent Cu in oxides too weakly against divalent Cu and the metal, by about 0.1 eV for each Cu atom in our test against measurement. So it makes Cu₂O unstable against CuO and Cu, though the real one is stable.", "r²SCAN can choose the wrong magnetic order, or give one to a crystal that really has none."], "caution": "Some of these results are doubtful; see the notes after them.", "values": {"gap_slope_with_pressure_meV_per_GPa": 10.1, "gap_slope_with_log_volume_eV": -1.18, "least_direct_gap_slope_with_log_volume_eV": -1.63, "log_moment_slope_with_log_volume": 0.06, "hydrostatic_bulk_modulus_GPa": 117}, "structure": {"cell": {"a": 5.669, "b": 6.165, "c": 10.262}, "sites": [["Ag", "4e", 0, 0.25, 0.6768], ["Cu", "4c", 0.25, 0.25, 0.25], ["Sb", "4a", 0, 0, 0], ["O", "8h", 0, 0.0438, 0.1942], ["O", "8i", 0.2293, 0.25, 0.9907]], "relaxed_in": "r²SCAN", "starting_structure": "a calculated one from the Alexandria database"}, "ground_state": {"method": "r²SCAN", "program": "dft", "energy_above_hull_meV_per_atom": 59, "band_gap_eV": 0.71, "band_gap_with_spin_orbit_eV": 0.67, "magnetic_order": "ferromagnetic", "kind_of_order_is_decided_in_this_method": false}, "notes_on_the_results": {"notes": ["With 2% less and more volume (steps of 0.02 in ln V), and the shape and atoms relaxed, in the same magnetic order, the pressure changes by +2.44 and −2.24 GPa, which is a bulk modulus of 117 GPa. Each 1% of volume changes a by 0.61%, b by 0.20% and c by 0.19%.", "The r²SCAN gap changes by +20 meV when squeezed and by −27 meV when stretched, so dE/d ln V is −1.18 eV and dE/dP is 10.1 meV per GPa.", "The least direct gap changes by +34 meV when squeezed and by −31 meV when stretched, so its dE/d ln V is −1.63 eV and its dE/dP is 13.9 meV per GPa.", "The integral of the spin density's size, which is 0.16 μB per atom, changes by −0.11% when squeezed and by +0.12% when stretched, so d ln m/d ln V is 0.06. The net moment doesn't change.", "In this method a strain lowers the structure's energy, so it is mechanically unstable, and these results are for it with its symmetry kept.", "The remaining notes are on the crystal's structure and ground state.", "The magnetic order is undecided, since the lowest states are too close to rank with confidence.", "The gap depends on the order: in r²SCAN and on the same k-points, another state, with opposed spins and no net moment, has a gap that is 0.07 eV wider.", "Without a U, the gap in r²SCAN of a compound with moments on an open d shell can be several times too narrow."]}, "run_times": {"this_property": ["r²SCAN relaxation in a fixed cell, 6 runs (14 atoms, 240 k-points, spin-polarised): from 18 s (2 steps) to 26 s (4 steps) on 16 vCPUs (AMD EPYC), summing to 2.1 min.", "r²SCAN single point with band energies, 3 runs (14 atoms, 240 k-points, spin-polarised): from 14 s (bands at 57 k-points) to 16 s (bands at 56 k-points) on 16 vCPUs (AMD EPYC), summing to 44 s.", "Together these used 46 vCPU-minutes."]}}